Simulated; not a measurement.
{"formula": "Mg2RhPd", "space_group": "Fm-3m", "property": "Bader charges", "method": {"name": "r²SCAN, with Bader's analysis of the density", "program": "our DFT code", "known_error": "In our tests on over 100 crystals, our DFT code's and VASP's mean charges of an element differed by 0.01 e in the median, and by about 0.3 e at most, in perchlorates, where our DFT code's match a calculation with all the electrons."}, "notes": ["A Bader charge is not an oxidation state: in a salt it's usually smaller, and in an alloy it also counts how the atoms share the space.", "Our own script averages the atoms' charges, and gives any maximum of the density on a bond between two like atoms of a non-metal or metalloid to those atoms.", "Electrons between the atoms, as in an electride, count as an atom's unless the density has a maximum there."], "values": {"mean_charges_e": {"Mg": 1.58, "Rh": -1.66, "Pd": -1.51}, "mean_basin_volumes_Å3": {"Mg": 5.3, "Rh": 25.4, "Pd": 24.4}}, "structure": {"cell": {"a": 6.226}, "sites": [["Mg", "8c", 0.25, 0.25, 0.25], ["Rh", "4a", 0, 0, 0], ["Pd", "4b", 0.5, 0.5, 0.5]], "relaxed_in": "r²SCAN", "starting_structure": "a calculated one from the Open Quantum Materials Database"}, "ground_state": {"method": "r²SCAN", "program": "our DFT code", "energy_above_hull_meV_per_atom": 0, "magnetic_order": "none"}, "run_times": {"this_property": ["Our DFT code, r²SCAN single point with Bader charges (4 atoms, 15×15×15 k-mesh): 7 s on 4 vCPUs (AMD EPYC)."]}}